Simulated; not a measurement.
{"formula": "Pb5O4(SO4)", "space_group": "P2_1/c", "property": "point defect", "of": {"defect": "F on O's site", "site": ["O", "4e", 0.1422, 0.668, 0.2107]}, "method": {"name": "HSE06 supercell at one k-point, with the atoms held where r²SCAN left them after a search in PBEsol, and corrected for its size", "program": "VASP 6.6.1, with our DFT code for the band gap and the permittivities, and pydefect 0.10.1 for the correction"}, "notes": ["In such a compound of Pb, HSE06's gap may be too wide as well as too narrow, and the levels' depths err with it.", "The remaining notes are on the crystal's structure and ground state.", "The gap in r²SCAN is typically 20 to 30% too narrow, by our tests.", "With spin–orbit coupling a gap in r²SCAN is usually too narrow, so it needn't be nearer the real one than the gap without."], "caution": "Some of these results are doubtful; see the notes after them.", "values": {"host_band_gap_eV": 3.45, "stable_charges": null, "transition_levels": [{"charges": "+1/-1", "above_valence_band_eV": null, "below_conduction_band_eV": null}]}, "structure": {"cell": {"a": 7.324, "b": 11.988, "c": 11.62, "beta": 91.23}, "sites": [["Pb", "4e", 0.1039, 0.2382, 0.3824], ["Pb", "4e", 0.1226, 0.5901, 0.8925], ["Pb", "4e", 0.1363, 0.5856, 0.3804], ["Pb", "4e", 0.3764, 0.7484, 0.6184], ["Pb", "4e", 0.3772, 0.0618, 0.6156], ["S", "4e", 0.3579, 0.0988, 0.1527], ["O", "4e", 0.1331, 0.7325, 0.4929], ["O", "4e", 0.1319, 0.0841, 0.4902], ["O", "4e", 0.1422, 0.668, 0.2107], ["O", "4e", 0.2025, 0.1757, 0.1259], ["O", "4e", 0.3244, -0.0104, 0.0993], ["O", "4e", 0.3741, 0.0863, 0.2808], ["O", "4e", 0.3904, 0.5946, 0.005], ["O", "4e", 0.4709, 0.6514, 0.3887]], "relaxed_in": "r²SCAN", "starting_structure": "a measured one from the Crystallography Open Database"}, "ground_state": {"method": "r²SCAN", "program": "our DFT code", "energy_above_hull_meV_per_atom": 0, "magnetic_order": "none"}, "notes_on_the_results": {"notes": ["Charges from +1 to −1 were calculated, in a supercell of 112 atoms whose images lie 13.6 Å apart. There, at one mean-value k-point, away from Γ, VASP relaxed 14 defect structures with PBEsol, and then, with r²SCAN, the best at each charge that the defect held. A relaxation stops, often at its first step in the second functional, once it is predicted to gain under 4 meV more in the first or 8 meV in the second, and that gain is counted. One that runs out of steps may have up to 50 meV left. The size correction (after Kumagai and Oba) uses a static permittivity of 14 to 22 by axis. Of three sites it is on the one that is lowest at a charge of +1, by 1.56 and 1.68 eV in PBEsol. Its other charges were started only there, and on another site its levels may differ. Of the eight sites that O has, only three were calculated.", "VASP then ran HSE06 on four of the defect's structures and on the perfect cell, with the atoms held. Those are the states that were stable in r²SCAN or might become so, and the hybrid hasn't tested any other charge. The valence-band top is the perfect cell's highest level, moved by r²SCAN's step from its k-point to the true top, and the gap of 3.4 eV is HSE06's by our DFT code. These values leave out spin–orbit coupling, which narrows the ground state's gap by 0.13 eV.", "As the Fermi level rises through the gap, the defect's charge seems to go from +1 to −1. (+1/−1) isn't settled: at a charge of 0, the study in r²SCAN, with self-interaction taken out, traps its electron, and the hybrid binds it less than that study does, and by under 0.6 eV if at all, on a structure from that study. Whatever that state's energy, the charges +1 and −1 cross 3.08 eV above the valence-band top and 0.36 eV below the conduction-band bottom, so the donor level is at least that deep. The charge of −1 may not be stable at all, since the state at a charge of 0 may lie lower.", "Counting from the valence-band top, the study from r²SCAN's energies, in the same gap, has (+1/0) at 3.03 eV; (0/−1) at 3.10 eV. That study's energy at a charge of 0 isn't plain r²SCAN's, whose self-interaction tends to spread a carrier. The trapped electron's energy is taken from its orbital, as calculated in the same structure without that carrier. Not all of that study's levels are settled.", "At a charge of +1, it has 3 Pb at 2.40 to 2.52 Å and 1 O at 2.79 Å, where O had 3 Pb at 2.21 to 2.28 Å and 1 O at 2.80 Å. At a charge of −1, it has 3 Pb at 2.35 to 2.51 Å, where O had 3 Pb at 2.21 to 2.28 Å (of which 2 Pb are now 4.00 to 4.04 Å away), and lies 2.7 Å off the site.", "With self-interaction taken out, the study in r²SCAN traps an electron 0.42 eV from the conduction-band bottom, at a charge of 0. Methods can differ by half an eV or more on such a carrier, even on one structure.", "These further numbers aren't settled. A state at a charge of 0 isn't counted, since a carrier is bound less than in r²SCAN with its self-interaction taken out. If it is counted, then by HSE06's own states, at +1, 0 and −1, the metastable (+1/0) lies 0.07 eV below the conduction-band bottom.", "At a charge of −1 it has moved so far that it is really an interstitial beside a vacancy. Only the nearest neighbours are listed, so longer bonds may be left out.", "The remaining notes are on the crystal's structure and ground state.", "The ground state's band edges weren't searched for again with spin–orbit coupling, so its gap with that may be too wide."], "on_the_method": {"known_error": "Twenty donors' levels were 0.13 eV from measured ones on average, but the eight deeper than 0.1 eV were 0.3 off and the worst 1.2."}}, "run_times": {"this_property": ["Our DFT code, r²SCAN single point, 2 runs (56 atoms): 18 s (8 k-points) and 55 s (40 k-points) on 16 vCPUs (Intel Xeon).", "Our DFT code, HSE06 single point with band energies (56 atoms, 6 k-points, bands at 1 k-point): 5.1 min on 32 vCPUs (Intel Xeon).", "Our DFT code, r²SCAN single point with band energies (56 atoms, 24 k-points, bands at 4 k-points): 36 s on 16 vCPUs (Intel Xeon).", "Our DFT code, r²SCAN DFPT Γ-point phonons, permittivity and Born charges with their ground state (56 atoms, 16 k-points, further k-points of its own for the field's response): 11 min on 16 vCPUs (Intel Xeon).", "pydefect, finite-size charge corrections, 19 runs: 2 to 5 s each on 4 vCPUs, summing to 51 s.", "Its runs, timed or not, include those on the perfect crystal, and the semilocal search for the defect's structures."]}}